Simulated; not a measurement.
{"formula": "Al2RhC4O4Cl7", "space_group": "P-1", "property": "electric field gradients and quadrupole couplings", "method": {"name": "r²SCAN+rVV10", "program": "dft", "known_error": "In our tests on 74 crystals, 83 quadrupole couplings of various elements lay typically 10% from the measured ones, and within 25% four times in five, though small ones can be far off."}, "notes": ["The gradients are for atoms at rest. Vzz is the tensor's principal value of largest size. A coupling is the size of eQVzz/h, for the isotope's tabulated quadrupole moment Q (Stone, IAEA, INDC(NDS)-0833, 2021). A site's number counts its element's sites in the structure's order.", "The remaining notes are on the crystal's structure and ground state.", "In a crystal of molecules, the gap in r²SCAN+rVV10 was typically 35 to 45% narrower than by G₀W₀ in our tests."], "caution": "Some of these results are doubtful; see the notes after them.", "values": {"sites": {"Al1": {"Vzz_1e21_V_per_m2": 3.39, "asymmetry": 0.02, "isotope": "27Al", "quadrupole_coupling_size_MHz": 12.0, "highest_NQR_line_MHz": 3.6}, "Al2": {"Vzz_1e21_V_per_m2": 2.53, "asymmetry": 0.25, "isotope": "27Al", "quadrupole_coupling_size_MHz": 8.97, "highest_NQR_line_MHz": 2.66}, "Rh1": {"Vzz_1e21_V_per_m2": 4.35, "asymmetry": 0.01}, "Rh2": {"Vzz_1e21_V_per_m2": 4.1, "asymmetry": 0.03}, "C1": {"Vzz_1e21_V_per_m2": -7.22, "asymmetry": 0.05}, "C2": {"Vzz_1e21_V_per_m2": -7.23, "asymmetry": 0.06}, "C3": {"Vzz_1e21_V_per_m2": -7.22, "asymmetry": 0.06}, "C4": {"Vzz_1e21_V_per_m2": -7.2, "asymmetry": 0.05}, "O1": {"Vzz_1e21_V_per_m2": -3.99, "asymmetry": 0.19, "isotope": "17O", "quadrupole_coupling_size_MHz": 2.47, "highest_NQR_line_MHz": 0.735}, "O2": {"Vzz_1e21_V_per_m2": -3.97, "asymmetry": 0.17, "isotope": "17O", "quadrupole_coupling_size_MHz": 2.46, "highest_NQR_line_MHz": 0.732}, "O3": {"Vzz_1e21_V_per_m2": -4.16, "asymmetry": 0.18, "isotope": "17O", "quadrupole_coupling_size_MHz": 2.57, "highest_NQR_line_MHz": 0.767}, "O4": {"Vzz_1e21_V_per_m2": -4.21, "asymmetry": 0.14, "isotope": "17O", "quadrupole_coupling_size_MHz": 2.61, "highest_NQR_line_MHz": 0.779}, "Cl1": {"Vzz_1e21_V_per_m2": 12.2, "asymmetry": 0.13, "Vzz_axis": "towards a neighbouring Al", "isotope": "35Cl", "quadrupole_coupling_size_MHz": 24.2, "highest_NQR_line_MHz": 12.1}, "Cl2": {"Vzz_1e21_V_per_m2": -11.4, "asymmetry": 0.98, "isotope": "35Cl", "quadrupole_coupling_size_MHz": 22.5, "highest_NQR_line_MHz": 12.9}, "Cl3": {"Vzz_1e21_V_per_m2": 11.9, "asymmetry": 0.19, "Vzz_axis": "towards a neighbouring Al", "isotope": "35Cl", "quadrupole_coupling_size_MHz": 23.4, "highest_NQR_line_MHz": 11.8}, "Cl4": {"Vzz_1e21_V_per_m2": 12.4, "asymmetry": 0.09, "Vzz_axis": "towards a neighbouring Al", "isotope": "35Cl", "quadrupole_coupling_size_MHz": 24.4, "highest_NQR_line_MHz": 12.2}, "Cl5": {"Vzz_1e21_V_per_m2": 11.8, "asymmetry": 0.31, "Vzz_axis": "towards a neighbouring Al", "isotope": "35Cl", "quadrupole_coupling_size_MHz": 23.4, "highest_NQR_line_MHz": 11.9}, "Cl6": {"Vzz_1e21_V_per_m2": 11.8, "asymmetry": 0.02, "Vzz_axis": "towards a neighbouring Al", "isotope": "35Cl", "quadrupole_coupling_size_MHz": 23.3, "highest_NQR_line_MHz": 11.7}, "Cl7": {"Vzz_1e21_V_per_m2": 12.0, "asymmetry": 0.22, "Vzz_axis": "towards a neighbouring Al", "isotope": "35Cl", "quadrupole_coupling_size_MHz": 23.8, "highest_NQR_line_MHz": 12.0}}}, "structure": {"cell": {"a": 9.487, "b": 9.425, "c": 9.943, "alpha": 78.04, "beta": 76.89, "gamma": 65.81}, "sites": [["Al", "2i", 0.1634, 0.3066, 0.1777], ["Al", "2i", 0.2947, 0.9316, 0.4262], ["Rh", "1a", 0, 0, 0], ["Rh", "1h", 0.5, 0.5, 0.5], ["C", "2i", 0.0631, 0.1509, 0.861], ["C", "2i", 0.2174, 0.8527, 0.98], ["C", "2i", 0.2947, 0.4931, 0.5128], ["C", "2i", 0.4702, 0.4673, 0.7031], ["O", "2i", 0.1002, 0.2365, 0.7789], ["O", "2i", 0.1754, 0.4887, 0.5254], ["O", "2i", 0.3437, 0.7693, 0.9663], ["O", "2i", 0.4486, 0.4473, 0.8203], ["Cl", "2i", 0.0736, 0.6088, 0.8494], ["Cl", "2i", 0.1621, 0.193, 0.4055], ["Cl", "2i", 0.1854, 0.8401, 0.3202], ["Cl", "2i", 0.2492, 0.4816, 0.1773], ["Cl", "2i", 0.255, 0.8618, 0.6438], ["Cl", "2i", 0.3149, 0.1319, 0.0519], ["Cl", "2i", 0.4664, 0.1185, 0.6559]], "relaxed_in": "r²SCAN+rVV10", "starting_structure": "a measured one from the Crystallography Open Database"}, "ground_state": {"method": "r²SCAN+rVV10", "program": "dft", "energy_above_hull_meV_per_atom": 217, "magnetic_order": "none"}, "notes_on_the_results": {"notes": ["By Löwdin's projections, Cl1's p orbital along the axis of Vzz holds 1.70 electrons, and the two across it 1.90 each on average; Cl4's p orbital along the axis of Vzz holds 1.71 electrons, and the two across it 1.91 each on average; Cl7's p orbital along the axis of Vzz holds 1.70 electrons, and the two across it 1.90 each on average. These counts move charge from anions to cations, so they compare only between sites with like neighbours, and to about 0.03 electron. In our tests such counts followed large changes of a gradient, but not always those of about 10%.", "Where the asymmetry is near 1, Vzz's sign and axis say little.", "The remaining notes are on the crystal's structure and ground state.", "Its volume ends 9% smaller than in the measured structure from which it began. The calculation leaves out thermal and zero-point expansion."]}, "run_times": {"this_property": ["r²SCAN+rVV10 single point with electric field gradients (36 atoms, 60 k-points): 56 s on 16 vCPUs (Intel Xeon).", "r²SCAN+rVV10 single point (36 atoms, 60 k-points): 71 s on 16 vCPUs (Intel Xeon).", "Together these used 34 vCPU-minutes."]}}